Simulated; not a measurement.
{"formula": "ZrP2", "space_group": "Pnma", "property": "vacancy", "of": {"defect": "Zr vacancy", "charge": 0}, "method": {"name": "r²SCAN supercell, relaxed in a fixed cell", "program": "dft", "known_error": "In 25 pure metals the vacancy's energy was 0.3 eV from the measured one on average and up to 1.1 eV off; no alloy or metallic compound was checked, and of magnetic compounds only two oxides, whose O vacancies were 0.3 and 0.9 eV too high."}, "notes": ["It is in a supercell of 48 atoms that repeats every 9.6 Å.", "In the compound the chemical potential of Zr is at most its element's, and wherever it is lower, the vacancy costs less by as much."], "caution": "Some of these results are doubtful; see the notes after them.", "structure": {"cell": {"a": 6.516, "b": 3.526, "c": 8.794}, "sites": [["Zr", "4c", 0.2186, 0.25, 0.1623], ["P", "4c", 0.097, 0.25, 0.8545], ["P", "4c", 0.108, 0.25, 0.4606]], "relaxed_in": "r²SCAN", "starting_structure": "a measured one from the Crystallography Open Database"}, "values": {"formation_energy_with_its_atom_put_in_its_element_eV": 5.03, "the_same_with_no_atom_moved_eV": 5.54, "element_as": "ω-Zr (space group P6/mmm, lower in r²SCAN than its usual form)", "change_of_net_moment_muB": 0.0}, "ground_state": {"method": "r²SCAN", "program": "dft", "energy_above_hull_meV_per_atom": 0, "magnetic_order": "none"}, "notes_on_the_results": {"notes": ["Relaxing moves the nearest atoms: 9 P by between 0.21 Å inwards and 0.15 Å outwards.", "The defect shifts the Fermi level of so small a cell, so the energy can lie 0.5 eV above a lone defect's.", "A learned potential (PET-OMat) gave DFT its first guess, and found no other low minimum by pushing the atoms around this vacancy."]}, "run_times": {"this_property": ["The learned potential PET-OMat, relaxations of a supercell with a vacancy (47 atoms, 1 defect position): 25 s on 16 vCPUs (Intel Xeon).", "r²SCAN relaxation in a fixed cell, 2 runs (16 k-points, 5 steps): 17 s (48 atoms) and 21 s (47 atoms) on 16 vCPUs (AMD EPYC).", "r²SCAN single point, 5 runs: from 11 s (12 atoms, 864 k-points) to 95 s (47 atoms, 6×6×6 k-mesh) on 16 vCPUs (AMD EPYC), summing to 3.1 min.", "r²SCAN single point (12 atoms, 64 k-points): 8 s on 4 vCPUs (AMD EPYC).", "Together these used 67 vCPU-minutes.", "Its runs, timed or not, include those on the perfect crystal, but not any shared ones behind its element's energy."]}}